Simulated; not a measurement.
{"formula": "WMoS4", "space_group": "Cmm2", "property": "point defect", "of": {"defect": "interstitial H"}, "method": {"name": "DD-RSH-CAM supercell at one k-point, with the atoms held where r²SCAN+rVV10 left them after a search in PBEsol, and corrected for its size", "program": "VASP 6.6.1, with our DFT code for the band gap and the permittivities, and pydefect 0.10.1 for the correction", "known_error": "This sort of defect wasn't checked systematically, but donors' levels deeper than 0.1 eV were 0.4 eV from measured ones on average, and anion vacancies' 0.2 eV."}, "notes": ["Charges from +1 to −1 were calculated, in a supercell of 48 atoms whose images lie 9.6 Å apart. There, at one mean-value k-point, away from Γ, VASP relaxed 14 defect structures with PBEsol, and then, with r²SCAN+rVV10, the best at each charge that the defect held. A relaxation stops, often at its first step in the second functional, once it is predicted to gain under 4 meV more in the first or 8 meV in the second, and that gain is counted. One that runs out of steps may have up to 50 meV left. The size correction (after Kumagai and Oba) uses a static permittivity of 5.3 to 14.0 by axis.", "Only its likeliest places were calculated, so a lower one may have been missed. Only the nearest neighbours are listed, so longer bonds may be left out."], "caution": "The crystal's structure or ground state is in some doubt; see the notes after the results.", "structure": {"cell": {"a": 3.179, "b": 12.644, "c": 5.488}, "sites": [["W", "2a", 0, 0, 0], ["Mo", "2b", 0, 0.5, 0.4978], ["S", "4e", 0, 0.1233, 0.3318], ["S", "4e", 0, 0.3769, 0.833]], "relaxed_in": "r²SCAN+rVV10", "starting_structure": "a calculated one from the Open Quantum Materials Database"}, "values": {"host_band_gap_eV": 1.57, "stable_charges": [1, 0, -1], "transition_levels": [{"charges": "+1/0", "above_valence_band_eV": 1.01, "below_conduction_band_eV": 0.56}, {"charges": "0/-1", "above_valence_band_eV": 1.26, "below_conduction_band_eV": 0.31}]}, "ground_state": {"method": "r²SCAN+rVV10", "program": "our DFT code", "energy_above_hull_meV_per_atom": 3, "magnetic_order": "none"}, "notes_on_the_results": {"notes": ["VASP then ran DD-RSH-CAM on four of the defect's structures and on the perfect cell, with the atoms held. Those are the states that were stable in r²SCAN or might become so, and the hybrid hasn't tested any other charge. The valence-band top is the perfect cell's highest level, moved by r²SCAN's step from its k-point to the true top, and the gap of 1.6 eV is DD-RSH-CAM's by our DFT code. These values leave out spin–orbit coupling, which narrows the ground state's gap by 0.05 eV. DD-RSH-CAM's share of exact exchange falls from 100% at short range to 9% at long range, which is the inverse of the crystal's electronic permittivity, and is half way between at 0.3 Å. Where a band edge is made of d levels whose shell isn't full, DD-RSH-CAM's gap can be far too wide: by 1 to 3 eV in the monoxides from MnO to NiO (Liu et al., 2020, J. Phys.: Condens. Matter 32, 015502). In our tests it is 0.7 eV too wide in TiO₂, whose shell is empty, and in LiCoO₂, whose cobalt has no moment, it is 6.5 eV where HSE06 gives 4.2.", "As the Fermi level rises through the gap, the defect's charge goes from +1 to 0, then −1. (+1/0) lies 1.01 eV above the valence-band top and 0.56 eV below the conduction-band bottom. (0/−1) lies 1.26 eV above the valence-band top and 0.31 eV below the conduction-band bottom.", "Counting from the valence-band top, the study from r²SCAN+rVV10's energies, in HSE06's gap of 1.5 eV, has (+1/0) at 0.91 eV; (0/−1) at 1.17 eV. That puts (+1/0) 0.62 eV and (0/−1) 0.37 eV below HSE06's conduction-band bottom.", "At a charge of +1, it has 1 S at 1.39 Å. At a charge of 0, with one unpaired electron and 62% of the atoms' spin on one Mo, it has 1 S at 1.43 Å. At a charge of −1, it has 1 S at 1.43 Å.", "In r²SCAN+rVV10 the lowest state at a charge of −1 came from the proton's own structure, and lies 0.83 eV below the best from the other starting structures. From +1 to that state the H stays bonded to S, and one Mo–S bond lengthens from 2.41 to 2.76 Å.", "The remaining notes are on the crystal's structure and ground state.", "At its size, the gap in r²SCAN+rVV10 is typically 20 to 40% too narrow, by our tests, and can be under half the real one."]}, "run_times": {"this_property": ["Our DFT code, r²SCAN DFPT permittivity and Born charges with their ground state (6 atoms, 160 k-points, further k-points of its own for the field's response): 11 s on 16 vCPUs (AMD EPYC).", "Our DFT code, RPA@r²SCAN dielectric matrix at one q-point with its ground state (6 atoms, 6 k-points, 990 empty bands, 150 eV screening cutoff): 27 s on 16 vCPUs (AMD EPYC).", "Our DFT code, DD-RSH-CAM single point (6 atoms, 162 k-points): 44 s on 16 vCPUs (AMD EPYC).", "Our DFT code, DD-RSH-CAM's screened stand-in single point with band energies (6 atoms, 162 k-points, bands at 3 k-points): 84 s on 16 vCPUs (AMD EPYC).", "Our DFT code, r²SCAN single point, 2 runs (6 atoms): 5 s (120 k-points) and 9 s (360 k-points) on 4 vCPUs (AMD EPYC).", "Our DFT code, r²SCAN single point with band energies, 4 runs (6 atoms): from 6 s (120 k-points, bands at 35 k-points) to 8 s (162 k-points, bands at 4 k-points) on 4 vCPUs (AMD EPYC), summing to 30 s.", "Our DFT code, HSE06 single point with band energies (6 atoms, 162 k-points, bands at 3 k-points): 60 s on 16 vCPUs (AMD EPYC).", "Our DFT code, r²SCAN DFPT Γ-point phonons, permittivity and Born charges with their ground state (6 atoms, 160 k-points, further k-points of its own for the field's response): 25 s on 16 vCPUs (AMD EPYC).", "pydefect, finite-size charge corrections, 18 runs: 2 to 4 s each on 4 vCPUs, summing to 47 s.", "Its runs, timed or not, include those on the perfect crystal, and the semilocal search for the defect's structures."]}}